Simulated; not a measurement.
{"formula": "Ti2MoS4", "space_group": "C2/m", "property": "band gap", "method": {"name": "HSE06, without phonons or spin–orbit coupling", "program": "dft", "known_error": "In our tests on 44 magnetic insulators of 3d metals, HSE06 missed the measured gap, mostly an edge of absorption, by 0.7 eV on average, and was usually too wide."}, "notes": ["Whether the gap is direct is judged in the zone of the magnetic cell, which is 4 times as large as the crystal's primitive cell and folds its bands.", "The remaining notes are on the crystal's structure and ground state.", "Without a U, r²SCAN can turn an insulating sulfide or selenide with moments into a metal, as r²SCAN did GaV₄S₈ in our tests, though most such metals had no gap in HSE06 either.", "r²SCAN can give a metal moments that are too large, or that the real one lacks, and can choose the wrong order."], "caution": "Some of these results are doubtful; see the notes after them.", "structure": {"cell": {"a": 13.282, "b": 3.353, "c": 6.166, "beta": 119.02}, "sites": [["Ti", "4i", 0.2571, 0, 0.217], ["Mo", "2a", 0, 0, 0], ["S", "4i", 0.1142, 0, 0.7845], ["S", "4i", 0.365, 0, 0.6994]], "relaxed_in": "r²SCAN", "starting_structure": "a calculated one from the Open Quantum Materials Database"}, "values": {"band_gap_eV": 0.58, "gap_type": "indirect", "least_direct_gap_eV": 0.64}, "ground_state": {"method": "r²SCAN", "program": "dft", "energy_above_hull_meV_per_atom": 81, "band_gap_eV": 0.0, "magnetic_order": "antiferromagnetic"}, "notes_on_the_results": {"notes": ["HSE06 can hold up moments and open a false gap in a compound of a 4d or 5d metal that is really a metal, as many ruthenates and molybdates are.", "The structure was relaxed as a metal's, since r²SCAN leaves it no gap.", "The remaining notes are on the crystal's structure and ground state.", "In its magnetic order, a distortion strains the crystal by up to 0.2% and shifts atoms by up to 0.04 Å, which is averaged out in the structure that is given."]}, "run_times": {"this_property": ["HSE06 single point with band energies, 3 runs (28 atoms, 32 k-points, spin-polarised): from 1.7 min to 2.7 min (both of those: bands at 11 k-points) on 32 vCPUs, summing to 6.3 min.", "PBEsol+U single point, 2 runs (28 atoms, 8 k-points, spin-polarised): 32 to 66 s each on 4 vCPUs (Intel Xeon).", "PBEsol+U search for the lowest filling of the orbitals (28 atoms, 8 k-points, spin-polarised, light settings): 5.3 min on 4 vCPUs (Intel Xeon).", "Together these used 3.8 vCPU-hours."]}}